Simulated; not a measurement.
{"material": "amorphous As₃₃Ag₁₇S₅₀", "nominal_atomic_percent": {"Ag": 17.0, "As": 33.0, "S": 50.0}, "how_its_cells_were_made": "The learned potential PET-MAD-S 1.6 cooled 6 melts of about 100 atoms (starting temperature 1100 to 1300 K) at 12 to 15 K/ps, under 1 GPa and with its pressure corrected to DFT's, to 45% of their starting temperature, and then to 300 K in a few ps. VASP, in r²SCAN+rVV10 without spin, then relaxed each glass's atoms and volume at 0 K. The melts were cooled under a load, which was chosen to bring six trial glasses near their measured densities. So fast a quench leaves more disorder than a real glass has, and the composition may really crystallise or unmix.", "cell": "Number 5 of 6. One cell's values scatter about the glass's.", "atoms_in_the_cell": {"Ag": 17, "As": 33, "S": 50}, "structure": {"method": "A learned potential's quench, last relaxed in r²SCAN+rVV10 by our DFT code.", "cubic_cell_side_angstrom": 13.225, "positions_angstrom": {"Ag": [[11.18, 10.22, 6.42], [10.53, 8.53, 9.5], [4.98, 7.78, 3.43], [0.95, 8.01, 2.26], [0.95, 5.24, 5.56], [10.8, 7.25, 12.84], [12.4, 9.5, 11.64], [1.83, 1.81, 11.04], [4.75, 7.56, 0.33], [1.29, 3.6, 7.91], [3.67, 0.61, 7.25], [7.17, 11.11, 8.17], [7.22, 12.57, 12.8], [12.22, 0.21, 13.03], [4.23, 7.61, 10.6], [7.28, 9.63, 12.01], [6.04, 4.01, 9.2]], "As": [[8.07, 5.78, 2.31], [7.95, 3.81, 5.32], [5.61, 2.91, 5.17], [8.08, 0.96, 9.62], [12.59, 4.65, 2.1], [3.87, 6.25, 7.99], [7.37, 7.94, 8.2], [4.75, 4.58, 3.59], [10.55, 0.66, 6.28], [0.7, 6.75, 9.58], [7.9, 6.77, 11.71], [1.66, 5.23, 12.41], [4.6, 10.96, 5.33], [2.87, 3.04, 2.87], [4.77, 4.03, 12.43], [6.26, 4.17, 1.69], [12.29, 11.29, 1.42], [8.03, 9.78, 4.57], [9.41, 2.08, 12.87], [10.98, 0.06, 3.82], [7.28, 1.97, 2.19], [11.05, 12.61, 9.43], [1.4, 12.07, 8.86], [11.85, 7.69, 4.08], [4.71, 10.47, 1.74], [12.19, 3.56, 10.14], [0.67, 0.83, 5.05], [4.54, 0.22, 10.17], [12.39, 11.19, 3.97], [1.89, 8.67, 5.71], [9.98, 10.23, 1.5], [2.68, 12.54, 13.09], [10.75, 4.25, 7.09]], "S": [[13.02, 12.03, 10.57], [2.98, 4.07, 10.87], [3.71, 4.06, 7.68], [1.71, 1.09, 8.64], [12.29, 5.75, 10.84], [11.4, 5.45, 3.85], [1.44, 4.82, 3.19], [1.93, 7.33, 11.54], [1.21, 11.9, 4.4], [2.56, 2.04, 4.94], [10.78, 7.87, 5.96], [5.85, 1.24, 3.71], [2.69, 8.93, 3.63], [6.85, 1.98, 8.16], [3.49, 12.4, 1.96], [6.62, 12.44, 10.34], [9.16, 5.33, 12.69], [6.91, 11.15, 1.59], [0.49, 9.95, 0.54], [8.92, 2.71, 3.58], [6.01, 9.13, 5.5], [12.96, 6.48, 0.88], [10.17, 3.53, 9.19], [3.09, 6.7, 5.87], [4.54, 0.54, 12.45], [7.63, 5.93, 4.57], [6.87, 7.58, 1.75], [9.71, 10.92, 9.46], [9.85, 9.64, 12.58], [3.53, 5.39, 0.59], [12.71, 5.29, 7.5], [12.01, 12.39, 7.26], [8.82, 6.7, 9.56], [5.84, 5.6, 11.11], [3.21, 10.05, 6.9], [13.02, 8.72, 9.29], [6.08, 9.06, 9.62], [7.78, 2.43, 11.36], [6.11, 6.12, 7.5], [3.28, 11.54, 10.09], [8.76, 11.13, 6.16], [11.58, 2.74, 12.19], [4.74, 9.94, 12.79], [10.31, 8.15, 2.33], [9.77, 13.12, 12.6], [12.67, 1.41, 3.25], [7.4, 11.72, 3.51], [11.97, 2.42, 6.46], [5.55, 12.48, 6.63], [1.28, 1.07, 0.12]]}}, "density": {"method": "The volume that VASP's r²SCAN+rVV10 gave after the learned potential's quench.", "known_error": "It was about 4% under the measured density in 32 chalcogenide glasses and films.", "g_per_cm3": 4.24}, "thermal_conductivity": {"method": "Calculated by the harmonic theory of Allen and Feldman, in r²SCAN+rVV10 without spin, by our plane-wave PAW DFT code. That relaxed the cell's atoms again at its volume, to 0.003 eV/Å, and found its force constants by perturbation theory, at 420 eV and Γ. They were interpolated to 4×4×4 wavevectors. The long-ranged forces of the Born charges are left out in this cell, where the filled and empty levels at that k-point, which may be a defect's, lie within 0.5 eV, and the levels there are smeared by 0.05 eV. A mode's diffusivity sums its couplings to the others by the heat flux, and we gave that sum's delta function a Gaussian's standard deviation of 0.52 meV, which is four spacings of the lower half of the modes. The modes have Bose–Einstein statistics, and the structure is frozen at every temperature. Anharmonicity, the long free paths of sound waves, any electrons' heat and a film's interfaces are left out.", "known_error": "It usually reads low, and it failed its check on changes. For about 35 chalcogenide glasses and films at room temperature, it gave a median of about 0.75 of the measured value, and 0.6 to 1.15 for eight in ten. Most bulk selenides read about 0.7, as did Ge₂Sb₂Te₅, the best-measured film, while one laboratory's films and two Te-rich glasses mostly read high. It followed the changes among bulk Ge–Ga–Se glasses, but among like tellurides it did worse than assuming none. Other temperatures are unchecked, and many such glasses soften or crystallise below 600 K.", "at_300_k_w_per_m_k": 0.186, "along_x_y_and_z_at_300_k_w_per_m_k": [0.204, 0.165, 0.19], "by_temperature_w_per_m_k": {"100 K": 0.161, "150 K": 0.175, "200 K": 0.181, "250 K": 0.184, "300 K": 0.186, "400 K": 0.189, "500 K": 0.19, "600 K": 0.19}}, "run_times": ["r²SCAN+rVV10 relaxation, perturbation theory and Allen–Feldman sums in our DFT code (100 atoms): 804 s on 16 vCPUs (AMD EPYC)."]}